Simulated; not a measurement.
{"formula": "Y(CN2)F", "space_group": "P2_1/m", "property": "point defect", "of": {"defect": "S on F's site"}, "method": {"name": "HSE06 supercell at one k-point, with the atoms held where r²SCAN left them after a search in PBEsol, and corrected for its size", "program": "VASP 6.6.1, with our DFT code for the band gap and the permittivities, and pydefect 0.10.1 for the correction", "known_error": "Only two deep acceptors' levels were checked, which were 0.06 and 0.13 eV deeper than measured; it binds localised holes less deeply than our study in r²SCAN, by up to 2 eV in the widest gaps."}, "notes": ["Charges from +3 to −1 were calculated, in a supercell of 80 atoms whose images lie 10.5 Å apart. There, at one mean-value k-point, away from Γ, VASP relaxed 16 defect structures with PBEsol, and then, with r²SCAN, the best at each charge that the defect held. A relaxation stops, often at its first step in the second functional, once it is predicted to gain under 4 meV more in the first or 8 meV in the second, and that gain is counted. One that runs out of steps may have up to 50 meV left. The size correction (after Kumagai and Oba) uses a static permittivity of 8.2 to 13.9 by axis.", "Only the nearest neighbours are listed, so longer bonds may be left out.", "The remaining notes are on the crystal's structure and ground state.", "The gap in r²SCAN is typically 20 to 30% too narrow, by our tests."], "caution": "Some of these results are doubtful; see the notes after them.", "values": {"host_band_gap_eV": 4.56, "stable_charges": [1, -1], "transition_levels": [{"charges": "+1/-1", "above_valence_band_eV": 1.76, "below_conduction_band_eV": 2.8}]}, "structure": {"cell": {"a": 5.421, "b": 3.504, "c": 6.452, "beta": 97.38}, "sites": [["Y", "2e", 0.1443, 0.25, 0.2687], ["C", "2e", 0.3517, 0.25, 0.8318], ["N", "2e", 0.1381, 0.25, 0.8803], ["N", "2e", 0.5595, 0.25, 0.7831], ["F", "2e", 0.8346, 0.25, 0.4867]], "relaxed_in": "r²SCAN", "starting_structure": "a calculated one from the Alexandria database"}, "ground_state": {"method": "r²SCAN", "program": "our DFT code", "energy_above_hull_meV_per_atom": 12, "magnetic_order": "none"}, "notes_on_the_results": {"notes": ["VASP then ran HSE06 on five of the defect's structures and on the perfect cell, with the atoms held. Those are the states that were stable in r²SCAN or might become so, and the hybrid hasn't tested any other charge. The valence-band top is the perfect cell's highest level, moved by r²SCAN's step from its k-point to the true top, and the gap of 4.6 eV is HSE06's by our DFT code.", "As the Fermi level rises through the gap, the defect's charge goes from +1 to −1. (+1/−1) lies 1.76 eV above the valence-band top and 2.80 eV below the conduction-band bottom. It takes more than one electron at once (negative U), and there the charge 0 lies 0.34 eV higher.", "Counting from the valence-band top, the study from r²SCAN's energies, in the same gap, has (+1/0) at 1.57 eV; (0/−1) at 1.75 eV. That study's energy at a charge of 0 isn't plain r²SCAN's, whose self-interaction tends to spread a carrier. The trapped hole's energy is taken from its orbital, as calculated in the same structure without that carrier.", "At a charge of −1, it has 4 Y at 2.62 to 2.88 Å, 5 N at 2.75 to 3.12 Å, 2 C at 2.76 Å and 2 F at 2.97 Å, where F had 3 Y at 2.32 to 2.35 Å, 2 F at 2.50 Å, 5 N at 2.57 to 3.12 Å and 2 C at 2.79 Å, and lies 0.7 Å off the site. At a charge of +1, it has 1 N at 1.77 Å, where F had 3 Y at 2.32 to 2.35 Å, 2 F at 2.50 Å, 1 N at 2.57 Å and 2 C at 2.79 Å (of which 3 Y are now 2.69 to 3.61 Å away, 2 C are now 3.00 Å away and 2 F are now 3.29 Å away), and lies 1.3 Å off the site.", "At a charge of +3, HSE06 leaves a force of 0.8 eV/Å, net of any in the perfect cell, on an atom of a localised state that misses being stable by 0.04 eV, so that state might gain up to some tenths of an eV by relaxing. With self-interaction taken out, the study in r²SCAN traps a hole 1.75 eV from the valence-band top, at a charge of 0. Methods can differ by half an eV or more on such a carrier, even on one structure.", "HSE06 often makes so wide a gap too narrow, by a few tenths of an eV or, in the widest, by over 2 eV, so levels may lie further from one edge or both than is given, and one just inside the true gap may be missed."]}, "run_times": {"this_property": ["Our DFT code, r²SCAN single point (10 atoms, 80 k-points): 6 s on 4 vCPUs (Intel Xeon).", "Our DFT code, HSE06 single point with band energies (10 atoms, 48 k-points, bands at 1 k-point): 19 s on 16 vCPUs (AMD EPYC).", "Our DFT code, r²SCAN single point with band energies (10 atoms, 160 k-points, bands at 4 k-points): 9 s on 4 vCPUs (Intel Xeon).", "Our DFT code, r²SCAN DFPT Γ-point phonons, permittivity and Born charges with their ground state (10 atoms, 80 k-points, further k-points of its own for the field's response): 14 s on 16 vCPUs (AMD EPYC).", "pydefect, finite-size charge corrections, 27 runs: 2 to 6 s each on 4 vCPUs, summing to 77 s.", "Its runs, timed or not, include those on the perfect crystal, and the semilocal search for the defect's structures."]}}